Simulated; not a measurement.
{"formula": "K2SnSb2Se6", "space_group": "P-3", "property": "band gap", "method": {"name": "HSE06, without phonons or spin–orbit coupling, but for the values that name the coupling", "program": "dft", "known_error": "In our tests on 150 semiconductors to which it gave 1 to 4 eV, HSE06 missed the measured gap by 0.3 eV on average, and was up to about 1 eV too narrow in ionic ones."}, "notes": ["HSE06's band edges were sought on its k-mesh, at points where the ground state's bands lie at or near their edges, and where its own levels pointed to a narrower gap. So a place that symmetry doesn't fix is usually taken from those bands, and is only rough.", "The change that spin–orbit coupling makes to the gap is from HSE06 made self-consistent with it.", "Coordinates of k are in the reciprocal axes of the conventional cell."], "structure": {"cell": {"a": 7.176, "c": 7.472}, "sites": [["K", "2d", "1/3", "2/3", 0.429], ["Sn", "1a", 0, 0, 0], ["Sb", "2d", "1/3", "2/3", 0.962], ["Se", "6g", 0.0807, 0.3283, 0.7748]], "relaxed_in": "r²SCAN+rVV10", "starting_structure": "a calculated one, made by putting other elements into a structure from the Materials Project or the Crystallography Open Database and relaxing it with the learned potential PET-OMat"}, "values": {"band_gap_eV": 1.23, "gap_type": "indirect", "valence_top_at": "near k = (0.29, −0.06, 0.41)", "conduction_bottom_at": "Γ", "least_direct_gap_eV": 1.66, "least_direct_gap_at": "near k = (0.08, 0, 0)", "band_gap_with_spin_orbit_eV": 1.22, "least_direct_gap_with_spin_orbit_eV": 1.64}, "ground_state": {"method": "r²SCAN+rVV10", "program": "dft", "energy_above_hull_meV_per_atom": 8, "band_gap_eV": 0.87, "band_gap_with_spin_orbit_eV": 0.87, "magnetic_order": "none"}, "run_times": {"this_property": ["HSE06 single point with band energies, 2 runs (11 atoms, bands at 2 k-points): 15 s (12 k-points) and 29 s (4×4×4 k-mesh) on 16 vCPUs (AMD EPYC).", "HSE06+SOC single point with band energies (11 atoms, 12 k-points, bands at 2 k-points): 65 s on 32 vCPUs (AMD EPYC).", "Together these used 46 vCPU-minutes."]}}